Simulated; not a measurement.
{"formula": "Au3VTe4", "space_group": "P-43m", "property": "spin–orbit splittings at the band edges", "method": {"name": "r²SCAN with spin–orbit coupling", "program": "dft", "known_error": "In our tests on 11 semiconductors with no atom heavier than tellurium, r²SCAN's split-off energies were typically 5% under the measured ones (in Carrier and Wei, arXiv:cond-mat/0403409), while its gaps are usually too narrow, and its spin splittings have had only one test against measurement (Sakano et al., arXiv:1205.3005)."}, "notes": ["The bands, and so the gap, were made self-consistent with spin–orbit coupling, with no atom moved.", "Coordinates of k are in the reciprocal axes of the conventional cell.", "The remaining notes are on the crystal's structure and ground state.", "Without spin–orbit coupling, a narrow gap in r²SCAN+rVV10 of a compound of Sb, Te, Hg or Tl can be too wide as well as too narrow."], "values": {"r²SCAN_gap_without_the_coupling_eV": 0.64, "r²SCAN_gap_with_the_coupling_eV": 0.57, "valence_top_at": "near k = (0.49, 0.49, 0.49)", "conduction_bottom_at": "near k = (0.5, 0.5, 0.08)", "valence_split_off_energy_eV": 0.25, "valence_spin_splitting_meV": 5, "conduction_spin_splitting_meV": 0}, "structure": {"cell": {"a": 6.176}, "sites": [["Au", "3c", 0, 0.5, 0.5], ["V", "1b", 0.5, 0.5, 0.5], ["Te", "4e", 0.2516, 0.2516, 0.2516]], "relaxed_in": "r²SCAN+rVV10", "starting_structure": "a guess, made by putting other elements into another crystal's structure, and relaxing or resizing it with learned potentials"}, "ground_state": {"method": "r²SCAN+rVV10", "program": "dft", "energy_above_hull_meV_per_atom": 104, "magnetic_order": "none"}, "notes_on_the_results": {"notes": ["Without the coupling, the valence edge at R is a threefold level. With it, the edge there is fourfold, counting spins, and a twofold level lies 253 meV lower, which is the split-off energy.", "Without the coupling, the conduction edge isn't a threefold level that lies clear of the other bands, so it gets no split-off energy.", "Spins at the valence edge: the band's two branches lie 4.8 meV apart. The edge lies 0.014 Å⁻¹ from R, where time reversal makes them meet, and 2.8 meV higher than the band there. At R the level is fourfold, or nearly, so no one linear coefficient describes it. In the directions that were tried, a step of 0.004 Å⁻¹ parts the two levels nearest the gap as an α of up to 0.15 eV Å would, which doesn't count.", "Spins at the conduction edge: the band's two branches lie within 1 meV of each other. The edge lies 0.085 Å⁻¹ from M, where time reversal makes them meet, and 5.4 meV lower than the band there. That is more than the splitting, so the edge has been moved by something else, and no linear coefficient describes it."]}, "run_times": {"this_property": ["r²SCAN single point, 2 runs (8 atoms): 8 s (54 k-points) and 12 s (256 k-points) on 4 vCPUs (AMD EPYC).", "r²SCAN single point with band energies, 2 runs (8 atoms, 5×5×5 k-mesh): 14 s (bands at 20 k-points) and 17 s (bands at 36 k-points) on 4 vCPUs (AMD EPYC).", "r²SCAN+SOC single point with band energies (8 atoms, 54 k-points, with a search for the band edges over many further k-points): 21 s on 16 vCPUs (AMD EPYC).", "Together these used 9.0 vCPU-minutes."]}}